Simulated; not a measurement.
{"formula": "BiTeI", "space_group": "P2_1/m", "property": "point defect", "of": {"defect": "interstitial H"}, "method": {"name": "r²SCAN+rVV10 supercell at one k-point, searched from several starting structures in PBEsol, corrected for its size, and set against HSE06's band edges", "program": "VASP 6.6.1, with our DFT code for the band edges and the permittivity, and pydefect 0.10.1 for the correction", "known_error": "Hydrogen's levels were 0.07 eV from measured ones on average in eight semiconductors; formation energies were 0.5 eV off for Schottky and Frenkel pairs, nearly all in halides, and a like calculation of neutral oxygen vacancies was 0.8 eV off."}, "notes": ["Charges from +1 to −1 were calculated, in a supercell of 48 atoms whose images lie 13.5 Å apart. There, at one mean-value k-point, away from Γ, VASP relaxed eleven defect structures with PBEsol, and then, with r²SCAN+rVV10, the best at each charge that the defect held. A relaxation stops, often at its first step in the second functional, once it is predicted to gain under 4 meV more in the first or 8 meV in the second, and that gain is counted. One that runs out of steps may have up to 50 meV left. The size correction (after Kumagai and Oba) uses a static permittivity of 8 to 36 by axis.", "H₂ is taken as no richer than at 1000 K and 1 bar, and all else is at 0 K. Steam and hydrogen's other gaseous compounds are counted only as solids at 0 K, so in a crystal that hydrogen reduces easily the true formation energy is higher.", "Only its likeliest places were calculated, so a lower one may have been missed. Only the nearest neighbours are listed, so longer bonds may be left out.", "The remaining notes are on the crystal's structure and ground state.", "Without spin–orbit coupling, the gap in r²SCAN+rVV10 of a compound of Pb, Bi or Po can be far wider than the real one, as it is in PbTe and Bi₂Te₃.", "With spin–orbit coupling a gap in r²SCAN+rVV10 is usually too narrow, so it needn't be nearer the real one than the gap without."], "caution": "Some of these results are doubtful; see the notes after them.", "values": {"host_band_gap_eV": 1.73, "stable_charges": [1, -1], "further_charges_may_be_stable": true, "transition_levels": [{"charges": "+1/-1", "above_valence_band_eV": 1.23, "below_conduction_band_eV": 0.49}], "formation_energy_with_fermi_level_at_valence_band_top_eV": {"+1": 0.8, "-1": 3.27}, "formation_energy_with_fermi_level_in_mid_gap_eV": 1.67, "growth_for_these_energies": {"favours_the_defect": "most", "chemical_potentials_from_elements_at_0_K_eV": {"H": -0.71}, "in_equilibrium_with": ["H₂ gas at 1000 K and 1 bar"]}}, "structure": {"cell": {"a": 6.97, "b": 4.36, "c": 7.677, "beta": 90.81}, "sites": [["Bi", "2e", 0.0129, 0.25, 0.2288], ["Te", "2e", 0.7359, 0.25, 0.9208], ["I", "2e", 0.273, 0.25, 0.5887]], "relaxed_in": "r²SCAN+rVV10", "starting_structure": "a calculated one from the Alexandria database"}, "ground_state": {"method": "r²SCAN+rVV10", "program": "our DFT code", "energy_above_hull_meV_per_atom": 10, "magnetic_order": "none"}, "notes_on_the_results": {"notes": ["Aligned by the mean electrostatic potential, HSE06's valence-band top lies 0.19 eV below r²SCAN+rVV10's, and its conduction-band bottom 0.07 eV above r²SCAN+rVV10's, whose gap is 1.46 eV with the supercell's settings. These values leave out spin–orbit coupling, which narrows the ground state's gap by 1.02 eV. Unless it is said below, a deep level stays put while those edges move, so its depth changes by that edge's shift.", "The level (+1/−1) takes more than one electron at once, but there the charge 0 lies 0.02 eV higher with its electron self-trapped (and its self-interaction taken out), so near that a negative U isn't shown.", "At a charge of +1, it has 1 Te at 1.68 Å. At a charge of −1, it has 1 Bi at 1.85 Å, and one Bi atom has moved 0.8 Å towards it.", "The following capture's numbers are only for information, and aren't settled, since one of its two states is never stable. At a charge of 0 the defect can capture a hole from the valence-band top, which frees 1.26 eV. The atoms then move, by 7.5 amu^½ Å in mass-weighted distance, and give 0.45 eV to phonons, so the emission peaks at 0.81 eV. Of that relaxation, 0.10 eV is the correction for the cell's size, mostly for the ions' polarisation beyond it. The motion and its forces are only those within the cell. By the forces that set off that motion, the phonons' mean energy is 33 meV, and so the Huang–Rhys factor is 14. That makes the band 0.29 eV wide at half its height in the cold, and 0.38 eV at 300 K. The two states' parabolas cross 0.36 eV up, which is the classical barrier to capture without light. Any error in HSE06's gap passes into these energies. This capture is at the level (+1/0), 1.26 eV above the valence-band top and 0.47 eV below the conduction-band bottom. That isn't among the levels above, since the state at a charge of 0 misses being stable by 0.02 eV where it comes nearest. In that state the electron traps itself. 49% of its orbital is on one Bi, with 15% on one I nearby. The Bi's 3 bonds to Te, of 3.00 to 3.18 Å, lengthen by between 0.01 and 0.14 Å, and its 3 bonds to I, of 3.07 to 3.32 Å, change by between −0.03 and +0.27 Å. Farther out, one H at 4.34 Å moves most, by 1.29 Å.", "With the Fermi level at the valence-band top, the formation energy is 2.06 eV at a charge of 0. By these runs that charge is never stable.", "The remaining notes are on the crystal's structure and ground state.", "The crystal lies 10 meV per atom above another structure of this formula, one from the Materials Project in space group P3m1."]}, "run_times": {"this_property": ["Our DFT code, r²SCAN single point, 2 runs (6 atoms): 10 s (48 k-points) and 14 s (168 k-points) on 4 vCPUs (Intel Xeon).", "Our DFT code, r²SCAN single point with band energies, 4 runs (6 atoms): from 11 s (105 k-points, bands at 4 k-points) to 26 s (48 k-points, bands at 95 k-points) on 4 vCPUs (Intel Xeon), summing to 65 s.", "Our DFT code, HSE06 single point with band energies (6 atoms, 48 k-points, bands at 5 k-points): 60 s on 16 vCPUs (AMD EPYC).", "Our DFT code, r²SCAN DFPT Γ-point phonons, permittivity and Born charges with their ground state (6 atoms, 72 k-points, 270-point k-mesh for the density and further k-points of its own for the field's response): 55 s on 16 vCPUs (AMD EPYC).", "pydefect, finite-size charge corrections, 15 runs: 3 to 5 s each on 4 vCPUs (AMD EPYC), summing to 60 s.", "Its runs, timed or not, include those on the perfect crystal, and any on an element, but not those behind its hull of competing phases."]}}